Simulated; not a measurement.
{"what": "The passage of one He atom from the gas through monolayer h-BN with a ten-atom hole (two fused rings) whose 8 rim atoms each carry one H.", "series": ["Gases through monolayer h-BN with a ten-atom hole (two fused rings) whose 8 rim atoms each carry one H (the gas changes)", "He through openings in monolayer h-BN (the opening changes)", "He through sheets with a ten-atom hole (two fused rings) whose 8 rim atoms each carry one H (the sheet changes)"], "method": "Plane-wave PAW DFT in VASP 6.6.1, with Gaussian smearing of 0.01 eV, and a correction of the energy for the cell's dipole. Structures, and every value that names no other method, are from r²SCAN+rVV10 on Γ alone, at its own lattice constant. Structures, paths and vibrations are on quicker settings (450 eV, coarser grids and softer datasets), and the values under energies are single points at 500 eV. At each minimum and top the next lower total moment was tried too. So was the next higher, if the free guest and the empty sheet have that much, if moments were opposed, or if the gap for turning a spin was under 1.2 eV. Where a low-lying state had two or more unpaired electrons on separate atoms, one start with those opposed was tried as well. The values of HSE06+D3(BJ), rev-vdW-DF2, RPBE+D3(0) are single points at those structures, from r²SCAN+rVV10's lowest spin state and any of another total within 0.4 eV, and not their own minima or saddles. HSE06's coarse exchange grid moves a helium atom's energy with its place, so each of its values counts from the lone atom at that same place. D3 is added by the library dftd3, with no three-body term. The periodic cell is neutral, with one guest, and the sheet free-standing, with no substrate or field. Spin is collinear, with no spin–orbit coupling. Energies are static, with no zero-point or thermal terms, except where they say so.", "search": "The learned potential PET-MAD-S 1.6 proposed the structures. It relaxed the gas from 36 random places and turns within the sheet, each at a fixed height and within 3.3 Å of the defect's middle, and from ten above it. From 1 of the lowest of those in which the gas and the sheet stayed whole, it pulled the gas out to both sides, which gave 1 whole way through. r²SCAN+rVV10 followed the lowest from end to end, by our own optimiser: each image was relaxed across the path, with a spring to its proposed place, and the saddles of any highest humps were then converged with no spring. A saddle's order was tested only in the gas's own vibrations. Minima were relaxed in r²SCAN+rVV10 with every atom free and the cell fixed. No way was tried on which the gas comes out in pieces or changes atoms with the sheet, and reactions weren't searched for, so a lower route or minimum may exist.", "lab_check": "This kind missed four of its five marks against measurements, in r²SCAN+rVV10, one of them only for want of two rates. The barriers out of bilayer silica's cage for Ar, Kr and Xe are 1% under, 11% over and 22% over those that we infer from release temperatures on Ru (Zhong et al., Adv. Funct. Mater. 29, 1806583), so their rise from Ar to Xe is 57% too steep. Ten wells on graphene are 19% deeper in all than values scaled from graphite's, and neon's twice as deep. Three wells' heights are within 4%. Of twelve measured limits on rates through perfect sheets, ten are met, and for two we have no rate. We found no measured barrier for a known vacancy, boundary or hole, so those are unchecked.", "known_errors": "The search can miss a lower path or minimum. Eight random cases were searched again, harder and from another seed: seven gave the same within 2 meV, and one a top 16% higher. In cells 1.8 times as large, three cases on graphene and h-BN had tops and wells within 7%. The other functionals are at the main one's lattice constant, so part of their spread is strain. In graphene and h-BN, RPBE gains about 0.8 eV for each Å by which the sheet's bonds lengthen in all, which can be most of a low barrier, and rev-vdW-DF2 a third of that. On the chalcogenides that turns the relaxations' noise into up to 0.01 eV, or all of helium's well. ", "definitions": "Energies count from the free, relaxed gas and the empty sheet, unless they say otherwise. The path runs from above the sheet to below it. A height is that of the gas's centre of mass over the sheet's middle plane, as that lies about the opening. A well is a minimum in which the gas is whole, and none of its atoms lies within 1.2 times their covalent radii's sum of one of the sheet's. A minimum that fails that test counts as bonded, but for a noble gas's. The energy that is simply called the well's is that of the lowest before the path's first hump, or where the faces are alike or, as here, a flat sheet buckles by under 0.3 Å, of any deeper one after its last, whose mirror image would come first. One within the opening is any between the first and last humps, and can lie outside the sheet. The contacts are the shortest, and the tightest for the atoms' covalent radii, and needn't be whole shells. An element's widening is the mean move, away from the gas and within the sheet's plane, of its atom that is nearest to the gas and any up to 0.3 Å further.", "empty_sheet": {"cell": "B43N43H8", "lattice_constant_A": 2.498, "faces_are_alike": false, "widest_straight_channel_radius_to_the_nuclei_A": 2.17, "buckling_A": 0.24, "cell_moment_muB": 0, "gap_between_the_cells_levels_at_Γ_eV": {"r²SCAN+rVV10": 4.91, "HSE06+D3(BJ)": 5.62}, "about": "This is the lowest form that was found from starts near the plain cut. One whose atoms have hopped to other sites could be lower.", "largest_move_as_the_opening_relaxed_A": 0.45}, "free_gas": {"moment_muB": 0}, "energies": {"top_over_the_free_gas_eV": {"r²SCAN+rVV10": 0.061, "HSE06+D3(BJ)": 0.07, "rev-vdW-DF2": 0.032, "RPBE+D3(0)": -0.035}, "well_over_the_free_gas_eV": {"r²SCAN+rVV10": -0.012, "HSE06+D3(BJ)": -0.011, "rev-vdW-DF2": -0.025, "RPBE+D3(0)": -0.042}, "top_over_the_well_eV": {"r²SCAN+rVV10": 0.073, "HSE06+D3(BJ)": 0.082, "rev-vdW-DF2": 0.057, "RPBE+D3(0)": 0.007}}, "agreement": {"top_over_the_free_gas": "The 4 functionals span 0.11 eV (172% of r²SCAN+rVV10's value), and differ in sign.", "well_over_the_free_gas": "The 4 functionals span 0.031 eV (258% of r²SCAN+rVV10's value), and agree on the sign.", "note": "At the top the sheet's bonds are 0.11 Å longer in all than when it is empty. By a fit across our cases, that alone lowers RPBE+D3(0)'s value by about 0.1 eV, as the sheet isn't at its own lattice constant, so the spread here isn't that of the fully relaxed methods."}, "the_gas's_vibrations_per_cm": {"about": "Harmonic, with the sheet held still, and negative where imaginary. Those under about 100 are within the noise.", "at_the_top": [113, 209], "along_the_path": -93}, "what_zero_point_energy_would_add_to_the_top_eV": 0.02, "rates": {"about": "Passages a second through one opening, from the gas at 1 bar, by harmonic transition-state theory with no tunnelling: the prefactor times exp(−top/kT). The prefactor has the ideal gas's free energy, and its vibrations and zero-point energy, free and at the top, with the sheet held still and soft or imaginary modes taken as at least 50 cm⁻¹. It counts one saddle, however many alike there are, and assumes that the opening is empty, so it's rough, by a factor of ten or more. A method whose rate would exceed that at which the gas arrives at the channel is left out.", "at_25_C": {"the_gas's_entropy_J_per_mol_K": 126, "log10_of_arrivals_per_s": 9.1, "log10_of_the_prefactor_per_s": 7.5, "log10_of_the_rate_per_s": {"r²SCAN+rVV10": 6.5, "HSE06+D3(BJ)": 6.3, "rev-vdW-DF2": 7.0, "RPBE+D3(0)": 8.1}, "spread_in_decades": 1.8}, "at_400_C": {"the_gas's_entropy_J_per_mol_K": 143, "log10_of_arrivals_per_s": 8.9, "log10_of_the_prefactor_per_s": 7.7, "log10_of_the_rate_per_s": {"r²SCAN+rVV10": 7.3, "HSE06+D3(BJ)": 7.2, "rev-vdW-DF2": 7.5, "RPBE+D3(0)": 8.0}, "spread_in_decades": 0.8}}, "well_before_the_top": {"height_A": 1.98, "from_the_axis_A": 0.68, "closest_contacts_A": ["He to H 2.83", "He to H 2.85", "He to N 3.37", "He to N 3.39", "He to B 3.65", "He to H 3.21"], "bader_charge_e": -0.01, "largest_move_of_a_sheet_atom_A": 0.2, "cell_moment_muB": 0, "gap_between_the_cells_levels_at_Γ_eV": {"r²SCAN+rVV10": 4.91, "HSE06+D3(BJ)": 5.62}}, "top_of_the_path": {"height_A": -0.01, "from_the_axis_A": 0.28, "closest_contacts_A": ["He to H 2.15", "He to H 2.15", "He to H 2.40", "He to H 2.41"], "bader_charge_e": -0.01, "widening_A": {"H": 0.03}, "largest_move_of_a_sheet_atom_A": 0.49, "cell_moment_muB": 0, "gap_between_the_cells_levels_at_Γ_eV": {"r²SCAN+rVV10": 4.92, "HSE06+D3(BJ)": 5.63}, "energy_of_deforming_the_sheet_alone_eV": 0.02}, "path": {"about": "In r²SCAN+rVV10 on the quicker settings, with the smearing's entropy. Here energies count from the first image, in which the gas is already near the sheet, at about +0.00 eV from the free gas. The images include the saddles that were climbed. The others are only roughly relaxed, on springs, and can lie a few per cent over those. Of two humps that mirror each other only one was climbed.", "images_height_A": [3.14, 2.61, 2.08, 1.54, 1.02, 0.5, -0.01, -0.54, -1.06, -1.57, -2.11, -2.64, -3.17], "images_eV": [0.0, 0.0, 0.0, 0.0, 0.02, 0.04, 0.05, 0.04, 0.01, 0.0, -0.01, 0.0, 0.0], "saddles": [{"height_A": -0.01, "eV": 0.05}]}, "structures": {"about": "Cartesian positions in Å, from r²SCAN+rVV10, of the guest and then of 30 of the sheet's atoms about its way.", "cell": [[14.99, 8.654, 0.0], [-14.99, 8.654, 0.0], [0.0, 0.0, 14.0]], "empty": ["B 3.13 -1.81 -0.07", "N 4.38 -2.53 -0.04", "N 3.16 -0.39 -0.11", "B 4.37 0.36 -0.10", "N -3.14 1.81 0.05", "B -1.90 2.53 0.03", "N -1.88 3.96 0.00", "B -0.63 4.69 -0.02", "N 0.62 4.03 -0.05", "B 3.15 2.55 -0.13", "N 4.37 1.81 -0.11", "B 1.87 4.70 -0.06", "N 3.13 3.97 -0.09", "N -1.87 -4.70 0.07", "B -0.63 -4.00 0.05", "N 0.62 -4.69 0.02", "B 1.87 -3.96 -0.01", "N 1.91 -2.54 -0.06", "B -4.38 -1.80 0.08", "N -3.18 -2.55 0.11", "N -4.37 -0.35 0.08", "B -3.14 0.38 0.07", "H -0.63 -2.80 0.07", "H -2.31 -2.05 0.13", "H -2.08 -0.18 0.08", "H -0.88 1.89 0.03", "H 0.62 3.02 -0.07", "H 2.11 1.95 -0.18", "H 2.29 0.12 -0.13", "H 1.04 -2.04 -0.07"], "well_before_the_top": ["He 0.61 -0.31 1.94", "B 3.13 -1.81 -0.22", "N 4.38 -2.53 -0.15", "N 3.17 -0.39 -0.26", "B 4.37 0.36 -0.17", "N -3.14 1.81 0.13", "B -1.90 2.53 0.13", "N -1.88 3.96 0.10", "B -0.63 4.69 0.08", "N 0.62 4.03 0.06", "B 3.15 2.55 -0.10", "N 4.37 1.81 -0.13", "B 1.87 4.70 0.01", "N 3.13 3.97 -0.03", "N -1.87 -4.69 0.02", "B -0.63 -4.00 -0.04", "N 0.62 -4.69 -0.08", "B 1.87 -3.96 -0.14", "N 1.92 -2.55 -0.23", "B -4.38 -1.80 0.11", "N -3.18 -2.55 0.11", "N -4.37 -0.35 0.12", "B -3.14 0.38 0.14", "H -0.63 -2.80 -0.06", "H -2.31 -2.05 0.12", "H -2.08 -0.18 0.15", "H -0.89 1.89 0.14", "H 0.62 3.02 0.07", "H 2.11 1.95 -0.14", "H 2.29 0.12 -0.29", "H 1.04 -2.04 -0.27"], "top_of_the_path": ["He 0.24 -0.14 -0.03", "B 3.14 -1.82 -0.42", "N 4.39 -2.53 -0.29", "N 3.18 -0.39 -0.48", "B 4.38 0.36 -0.32", "N -3.15 1.82 0.37", "B -1.91 2.54 0.39", "N -1.88 3.96 0.27", "B -0.63 4.69 0.19", "N 0.62 4.02 0.15", "B 3.15 2.54 -0.18", "N 4.37 1.81 -0.24", "B 1.87 4.69 0.04", "N 3.13 3.96 -0.06", "N -1.87 -4.69 0.00", "B -0.63 -4.00 -0.12", "N 0.62 -4.69 -0.19", "B 1.88 -3.97 -0.30", "N 1.93 -2.56 -0.46", "B -4.38 -1.80 0.23", "N -3.17 -2.55 0.21", "N -4.38 -0.35 0.29", "B -3.15 0.38 0.41", "H -0.63 -2.80 -0.16", "H -2.30 -2.05 0.25", "H -2.11 -0.18 0.53", "H -0.90 1.91 0.51", "H 0.62 3.02 0.18", "H 2.11 1.95 -0.24", "H 2.31 0.12 -0.55", "H 1.06 -2.06 -0.53"]}, "run_times": ["r²SCAN+rVV10 relaxations of the perfect sheet's unit in VASP, at eight lattice constants (2 atoms): 412 s on 8 vCPUs (AMD EPYC).", "starting structures, relaxed by the learned potential PET-MAD-S 1.6, 2 runs (94 atoms): 77 to 302 s each on 4 vCPUs (AMD EPYC, Intel Xeon).", "r²SCAN+rVV10 relaxation in VASP, with any trials of other spin states, 9 runs (94 to 95 atoms): 376 to 3,980 s each on 16 vCPUs (AMD EPYC, Intel Xeon).", "a search for resting places and paths, by the learned potential PET-MAD-S 1.6 (95 atoms): 203 s on 8 vCPUs (Intel Xeon).", "r²SCAN+rVV10 relaxation of one image across its path, in VASP, 13 runs (95 atoms): 219 to 510 s each on 16 vCPUs (AMD EPYC, Intel Xeon).", "r²SCAN+rVV10 search for a saddle in VASP, with the guest's vibrations and any trials of other spin states there (95 atoms): 1,504 s on 16 vCPUs (AMD EPYC).", "single points in VASP, with any trials of other spin states, by r²SCAN+rVV10, rev-vdW-DF2, RPBE+D3(0), 3 runs (94 to 95 atoms): 855 to 1,059 s each on 16 vCPUs (AMD EPYC, Intel Xeon).", "single points in VASP, with any trials of other spin states, by r²SCAN+rVV10, HSE06+D3(BJ), 3 runs (94 to 95 atoms): 534 to 613 s each on 32 vCPUs (AMD EPYC, Intel Xeon).", "single points in VASP, with any trials of other spin states, by r²SCAN+rVV10, HSE06+D3(BJ), 3 runs (1 atoms): 110 to 155 s each on 8 vCPUs (AMD EPYC).", "single points in VASP, with any trials of other spin states, by r²SCAN+rVV10 (94 atoms): 340 s on 16 vCPUs (Intel Xeon).", "single points in VASP, with any trials of other spin states, by r²SCAN+rVV10, rev-vdW-DF2, RPBE+D3(0) (1 atoms): 196 s on 8 vCPUs (AMD EPYC).", "single points in VASP, with any trials of other spin states, by r²SCAN+rVV10 (1 atoms): 49 s on 8 vCPUs (AMD EPYC)."]}